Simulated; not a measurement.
{"formula": "Sr3Cu2Sc2O5S2", "space_group": "I4/mmm", "property": "elastic stiffness", "method": {"name": "r²SCAN, from the stresses under strains of about 1% with the atoms relaxed, at 0 K", "program": "dft", "known_error": "In our tests of r²SCAN on semiconductors and insulators without moments, the bulk modulus was typically 6% from the measured one (167 crystals), and the shear modulus 4%, mostly too high (57)."}, "notes": ["The constants are the independent ones, in Voigt's notation, with x along a and y in the plane of a and b.", "The first three moduli are a polycrystal's, as Hill's means of Reuss's and Voigt's bounds, and they give the sound speeds and the Debye temperature. The hydrostatic bulk modulus is a single crystal's, in the limit of zero pressure. The minimum conductivity is Cahill's estimate of what vibrations alone would carry in the same solid fully disordered, at high temperature, and isn't the crystal's.", "An elastically stable crystal can still have unstable vibrations.", "The remaining notes are on the crystal's structure and ground state.", "r²SCAN puts Cu's and Ag's filled d levels too high, so such a compound's gap is typically 0.8 to 1.5 eV too narrow, and can close."], "values": {"bulk_modulus_GPa": 100, "shear_modulus_GPa": 49.7, "young_modulus_GPa": 128, "poisson_ratio": 0.29, "elastically_stable": true, "elastic_constants_GPa": {"C11": 182, "C12": 104, "C13": 63.6, "C33": 117, "C44": 51.6, "C66": 69.8}, "density_g_per_cm3": 4.83, "hydrostatic_bulk_modulus_GPa": 95.6, "bulk_modulus_bounds_GPa": [95.6, 105], "shear_modulus_bounds_GPa": [48.2, 51.2], "universal_anisotropy_index": 0.41, "bulk_over_shear_modulus": 2.02, "young_moduli_along_x_y_z_GPa": [114, 114, 88.8], "linear_compressibilities_along_x_y_z_per_TPa": [2.1, 2.1, 6.25], "longitudinal_sound_speed_km_per_s": 5.87, "transverse_sound_speed_km_per_s": 3.21, "mean_sound_speed_km_per_s": 3.58, "debye_temperature_K": 429, "minimum_lattice_thermal_conductivity_W_per_m_K": 1.1}, "structure": {"cell": {"a": 4.068, "c": 25.936}, "sites": [["Sr", "2a", 0, 0, 0], ["Sr", "4e", 0, 0, 0.1445], ["Cu", "4d", 0, 0.5, 0.25], ["Sc", "4e", 0, 0, 0.4237], ["O", "2b", 0, 0, 0.5], ["O", "8g", 0, 0.5, 0.0864], ["S", "4e", 0, 0, 0.3009]], "relaxed_in": "r²SCAN", "starting_structure": "a measured one from the Crystallography Open Database"}, "ground_state": {"method": "r²SCAN", "program": "dft", "energy_above_hull_meV_per_atom": 46, "magnetic_order": "none"}, "run_times": {"this_property": ["r²SCAN relaxation in a fixed cell for the elastic constants, 4 runs (14 atoms, 100 k-points): from 11 s (4 steps) to 17 s (5 steps) on 16 vCPUs (AMD EPYC), summing to 54 s.", "r²SCAN relaxation in a fixed cell for the elastic constants (14 atoms, 100 k-points, 1 step): 14 s on 4 vCPUs (AMD EPYC).", "Together these used 15 vCPU-minutes."]}}